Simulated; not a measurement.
{"formula": "Ti2Pt9Ge", "space_group": "P4/mmm", "property": "optical response and colour of a metal", "method": {"name": "r²SCAN", "program": "dft", "known_error": "In our tests on 21 metals, its reflectance near 633 nm missed the measured one by 4 percentage points in the median, but by 19 to 28 in copper, TiN and AuAl₂, and in an earlier test by 38 in VN."}, "notes": ["The spectrum is that of independent particles, without local fields or spin–orbit coupling. The free electrons' damping isn't calculated, but taken as 0.1 eV. The transitions between bands are smeared by 0.1 eV, and their lifetimes, which would smooth peaks and dips, are left out.", "A reflectance is a flat surface's at normal incidence, and the colour is that of its mirror reflection in daylight. They and ε are means over polarisations. The film is free-standing and has that mean ε, and the sunlight is AM1.5G. The sphere is far smaller than the wavelength, and a value for a range is a mean over photon energy.", "The lowest plasmon is taken as the first energy at which ε₁ rises through zero with an ε₂ under 2, or under 5 if that zero is sharp."], "values": {"unscreened_plasma_energy_of_free_electrons_eV": 2.04, "least_unscreened_plasma_energy_over_polarisations_eV": 1.8, "polarisation_of_plasmon_and_onset": "across c", "lowest_plasmon_eV": null, "interband_onset_eV": null, "reflectance_percent": {"450 nm": 64, "550 nm": 61, "633 nm": 59, "650 nm": 59}, "permittivity_at_633_nm": {"ε1": 20, "ε2": 37}, "interband_ε2": {"0.5 eV": 34, "0.75 eV": 37, "1 eV": 48, "1.25 eV": 41, "1.5 eV": 30, "2 eV": 38, "3 eV": 29, "5 eV": 8.0}, "colour_CIELAB": {"L*": 82, "a*": -1, "b*": -2, "C*": 3}, "sunlight_absorbed_by_an_opaque_piece_percent": 40, "daylight_through_a_10_nm_film_percent": 9, "width_of_hyperbolic_range_eV": 0.0, "absorption_of_a_small_sphere_in_water_um2_per_um3": {"400 to 700 nm": 6.7, "700 to 1350 nm": 2.8}, "mean_interband_ε2_from_800_to_2500_nm": 40}, "structure": {"cell": {"a": 3.92, "c": 11.813}, "sites": [["Ti", "2g", 0, 0, 0.3332], ["Pt", "1c", 0.5, 0.5, 0], ["Pt", "2e", 0, 0.5, 0.5], ["Pt", "2h", 0.5, 0.5, 0.3348], ["Pt", "4i", 0, 0.5, 0.1717], ["Ge", "1a", 0, 0, 0]], "relaxed_in": "r²SCAN", "starting_structure": "a guess, made by putting other elements into a known structure and scaling its cell"}, "ground_state": {"method": "r²SCAN", "program": "dft", "energy_above_hull_meV_per_atom": 44, "magnetic_order": "none"}, "notes_on_the_results": {"notes": ["The free electrons' plasma energy is 2.04 eV (2.1 across c and 1.8 along c). The plasmon is given for light polarised across c, where the crystal conducts best. That polarisation's ε₁ first rises through zero at 0.24 eV, but with an ε₂ of 51 that is too damped to count as a plasmon. That polarisation has no plasmon up to 24 eV.", "Up to 8 eV, the mean ε₂ of the transitions between bands has local peaks of 49 at 1.1 eV and 42 at 2.4 eV. For light polarised across c, the ε₂ of the transitions between bands is already over 1 at 0.3 eV, the lowest energy that is looked at, so no onset is given.", "At 633 nm, depending on the polarisation, it reflects 60% across c and 56% along c, a contrast of 4 points.", "The absorption of a small sphere of it in water has no strong, clear peak between 0.5 and 5 eV, but rises to 67 μm² per μm³ by 5 eV. The sphere's plasmon needs ε₁ near −3.5 and a small ε₂.", "From 2.55 eV to 2.70 eV, ε₁ is negative for one polarisation and positive for another. But to count as hyperbolic it has to be larger in size than ε₂ in both, and no such range is 0.05 eV wide. Within that stretch it comes nearest at 2.58 eV, where ε is −1.2 + 40i across c and 0.89 + 35i along c."]}, "run_times": {"this_property": ["r²SCAN single point with independent-particle optics (12 atoms, 324 k-points, 162-point k-mesh for the optics, 213 bands, k·p interpolation between the k-points): 4.1 min on 4 vCPUs (Intel Xeon)."]}}